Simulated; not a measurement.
{"material": "SnSe₂ on ZrSe₂, antiparallel", "series": ["One layer on ZrSe₂, antiparallel, on a common lattice: the upper layer changes", "SnSe₂ on one layer, antiparallel, on a common lattice: the lower layer changes"], "method": "Plane-wave PAW DFT in VASP, with static nuclei and a dipole correction, for a free-standing stack. It's relaxed in r²SCAN+rVV10 at 380 eV and 12×12 k-points, and again in each of rev-vdW-DF2, optB86b-vdW and LDA, on that method's own lattice. The layers are strained to one lattice, at which their tensions cancel, so there is no moiré. HSE06-D3(BJ) gives single points on the r²SCAN+rVV10 structures, at 350 eV and 9×9 k-points. Levels are generalised Kohn–Sham ones, on the mesh and the lines of symmetry, or for HSE06 on its mesh and at the main method's edges and valleys. Spin–orbit coupling is left out unless it's named, and starts with spin were tried in r²SCAN+rVV10. Each layer's type of structure is assumed, and it may never have been made in that form. The whole upper layer is shifted along the cell's long diagonal, and at each shift only its mean place in the plane is held. Each stacking keeps its symmetry, which in the hollows is threefold. Barriers and stresses are read from a Fourier series through those energies and slopes. Real bilayers switch by moving their walls, so the barrier gives no coercive field. The FFT grids are set by hand, so that compared runs share them, and VASP warns wherever one is under its accurate size.", "definitions": "In the eclipsed stacking the facing anions lie over each other, and the hollow ones are a third and two thirds of the cell's long diagonal from it. A stacking's letters are its planes' sites from the bottom, with capitals for the anions and a space between layers. Two layers are parallel if the sites run the same way from the first plane of each to its second. The binding energy is against the layers alone on the same lattice, per area of one interface, and a spacing is between the facing planes of atoms. The potential's step is the electrostatic potential in the vacuum above less that below, and so is positive where the dipole points up. An electron's vacuum level is that much higher below than above. The polarisation is the dipole per area, which is ε₀ times the step. The moved electrons are those that cross the middle of a gap as the layers are put together.", "known_errors": ["Against measurements, r²SCAN+rVV10's mean absolute error, as a share of their mean, is 16% for the steps of BN's and four dichalcogenides' parallel stacks of 2 to 6 layers (chiefly Wang et al., arXiv:2108.07659, and Cao et al., arXiv:2407.20303; 14 values, mostly too low; 18% in changes between like cases, with 13 of 16 the right way; mark met); 2.8% for a BN bilayer's steps up to 1.7 GPa (arXiv:2609.30491; 5 values, mostly too high; 13% in changes between like cases, with 10 of 10 the right way; mark met); 6% for the splittings at K between the layers of WSe₂ (2 values; 36% in changes between like cases, with 1 of 1 the right way; mark met); 7% for bilayers' shear modes (10 values, mostly too low; 29% in changes between like cases, with 4 of 4 the right way; mark met); 6% for their breathing modes (7 values, mostly too low; 48% in changes between like cases, with 5 of 5 the right way; mark met); 51% for a shear wall's width in WS₂ (Weston et al., arXiv:1911.12664, who don't define it; 1 value, too high; mark missed); 0.3% for hexagonal layers' lattice constants, against their bulk crystals' (11 values, mostly too high; 2.2% in changes between like cases, with 53 of 53 the right way; mark met); 1.6% for the distances between layers' middles, against their bulk crystals' (13 values, mostly too high; 3.4% in changes between like cases, with 67 of 67 the right way; mark met). The marks are our own, and were set beforehand.", "Barriers and binding energies weren't checked against measurements. In an early sample of these bilayers, the bridge's energy differs from the RPA's by 6% (40 cases, and 30% at worst) in r²SCAN+rVV10, and by 77% (40 cases, mostly above, and 124% at worst) in HSE06-D3(BJ). Neither the RPA nor HSE06-D3(BJ) has its own spacings, on which that energy depends steeply.", "The LDA has no long-range dispersion. Its binding energies in an early sample of bilayers differ from r²SCAN+rVV10's by 34% (144 cases, mostly below, and 50% at worst).", "In an early sample, Quantum ESPRESSO differs from VASP by 7% (47 cases, mostly below, and at worst −9.9 against +1.9 mV) in the step, and 11% (56 cases, mostly below, and 18% at worst) in the bridge's energy. Each such percentage is the sum of the differences' sizes over the sum of the values'. A later case can differ by more than the sample's worst.", "A Janus layer's own step differs between the codes through Quantum ESPRESSO's potentials, which were made for PBE. In one MoSSe layer its step is 11% under VASP's with PseudoDojo's and 5% over with SG15's, while harder potentials move VASP's by under 2%.", "Band edges and gaps weren't checked against measurements. These methods' gaps, HSE06's included, are usually under a free layer's quasiparticle gap."], "layers_from_the_bottom": [{"layer": "ZrSe₂", "structure": "octahedral (T)", "r²SCAN+rVV10": {"own_lattice_constant_A": 3.791, "strain_percent": 0.32, "size_of_its_own_step_V": 0.0}}, {"layer": "SnSe₂", "structure": "octahedral (T)", "r²SCAN+rVV10": {"own_lattice_constant_A": 3.816, "strain_percent": -0.32, "size_of_its_own_step_V": 0.0}}], "symmetry": "The two hollow stackings aren't related by symmetry, so they can differ in energy, and their dipoles needn't be opposite.", "lattice_constant_A": {"r²SCAN+rVV10": 3.804, "rev-vdW-DF2": 3.803, "optB86b-vdW": 3.796, "LDA": 3.74}, "binding_energy_in_the_lower_hollow_meV_per_A2": {"r²SCAN+rVV10": 16.77, "LDA": 13.49}, "stackings": {"first hollow": {"sites": "AbC AcB", "spacing_A": {"r²SCAN+rVV10": 3.11, "rev-vdW-DF2": 2.989, "optB86b-vdW": 2.997, "LDA": 2.821}, "potential's_step_mV": {"r²SCAN+rVV10": 61.3, "rev-vdW-DF2": 70.7, "optB86b-vdW": 77.1, "LDA": 109.8, "HSE06-D3(BJ)": 40.3}, "upward_force_left_on_the_upper_layer_eV_per_A_per_cell": {"HSE06-D3(BJ)": -0.122}, "electrons_moved_up_1e12_per_cm2": {"r²SCAN+rVV10": [-0.78]}, "shear_mode_of_rigid_layers_per_cm": {"r²SCAN+rVV10": 15.3, "optB86b-vdW": 15.7, "LDA": 17.5}, "breathing_mode_of_rigid_layers_per_cm": {"r²SCAN+rVV10": 29.1, "rev-vdW-DF2": 30.4, "optB86b-vdW": 30.1, "LDA": 34.3}, "gap_eV": {"r²SCAN+rVV10": 0.749, "LDA": 0.282, "HSE06": 1.134}, "valence_and_conduction_edges_against_the_vacuum_above_eV": {"r²SCAN+rVV10": [-5.982, -5.234], "LDA": [-5.672, -5.39], "HSE06": [-6.196, -5.062]}, "their_places": {"r²SCAN+rVV10": ["Γ, with 99% and 1% on the layers from the bottom", "M, with 2% and 98% on the layers from the bottom"], "rev-vdW-DF2 with spin–orbit coupling": ["Γ, with 98% and 2% on the layers from the bottom", "M, with 3% and 97% on the layers from the bottom"], "HSE06": ["Γ, with 99% and 1% on the layers from the bottom", "M, with 1% and 99% on the layers from the bottom"]}}, "second hollow": {"sites": "AbC BaC", "energy_over_the_first_hollow_meV_per_cell": {"r²SCAN+rVV10": 12.54, "LDA": 24.35, "HSE06-D3(BJ)": 20.47}, "spacing_A": {"r²SCAN+rVV10": 3.196, "rev-vdW-DF2": 3.086, "optB86b-vdW": 3.092, "LDA": 2.947}, "potential's_step_mV": {"r²SCAN+rVV10": -42.3, "rev-vdW-DF2": -63.4, "optB86b-vdW": -56.7, "LDA": -62.8, "HSE06-D3(BJ)": -47.3}, "upward_force_left_on_the_upper_layer_eV_per_A_per_cell": {"HSE06-D3(BJ)": -0.117}, "electrons_moved_up_1e12_per_cm2": {"r²SCAN+rVV10": [1.5]}, "shear_mode_of_rigid_layers_per_cm": {"r²SCAN+rVV10": 12.1, "optB86b-vdW": 11.8, "LDA": 11.3}, "breathing_mode_of_rigid_layers_per_cm": {"r²SCAN+rVV10": 28.3, "rev-vdW-DF2": 29.1, "optB86b-vdW": 28.9, "LDA": 31.0}, "gap_eV": {"r²SCAN+rVV10": 0.759, "rev-vdW-DF2": 0.402, "optB86b-vdW": 0.402, "LDA": 0.261, "HSE06": 1.117}, "valence_and_conduction_edges_against_the_vacuum_above_eV": {"r²SCAN+rVV10": [-6.066, -5.307], "rev-vdW-DF2": [-5.89, -5.488], "optB86b-vdW": [-5.837, -5.435], "LDA": [-5.805, -5.544], "HSE06": [-6.266, -5.15]}, "their_places": {"r²SCAN+rVV10": ["Γ, with 99% and 1% on the layers from the bottom", "M, with 52% and 48% on the layers from the bottom"], "rev-vdW-DF2 with spin–orbit coupling": ["Γ, with 97% and 3% on the layers from the bottom", "M, with 55% and 45% on the layers from the bottom"], "HSE06": ["Γ, with 99% and 1% on the layers from the bottom", "M, with 52% and 48% on the layers from the bottom"]}}, "bridge": {"sites": "midway between the hollows", "energy_over_the_first_hollow_meV_per_cell": {"r²SCAN+rVV10": 20.68, "LDA": 27.27, "HSE06-D3(BJ)": 33.81}, "spacing_A": {"r²SCAN+rVV10": 3.251, "LDA": 2.975}, "potential's_step_mV": {"r²SCAN+rVV10": 25.6, "LDA": 48.8, "HSE06-D3(BJ)": 11.9}, "upward_force_left_on_the_upper_layer_eV_per_A_per_cell": {"HSE06-D3(BJ)": -0.114}}, "eclipsed": {"sites": "AbC CbA", "energy_over_the_first_hollow_meV_per_cell": {"r²SCAN+rVV10": 79.29, "LDA": 82.56, "HSE06-D3(BJ)": 131.45}, "spacing_A": {"r²SCAN+rVV10": 3.748, "rev-vdW-DF2": 3.617, "optB86b-vdW": 3.62, "LDA": 3.492}, "potential's_step_mV": {"r²SCAN+rVV10": 78.6, "rev-vdW-DF2": 72.5, "optB86b-vdW": 76.7, "LDA": 114.2, "HSE06-D3(BJ)": 62.5}, "upward_force_left_on_the_upper_layer_eV_per_A_per_cell": {"HSE06-D3(BJ)": -0.095}}}, "sliding_between_the_hollows": {"change_in_the_step_from_the_first_to_the_second_mV": {"r²SCAN+rVV10": -103.6, "rev-vdW-DF2": -134.1, "optB86b-vdW": -133.8, "LDA": -172.6, "HSE06-D3(BJ)": -87.6}, "half_the_change_in_polarisation_pC_per_m": {"r²SCAN+rVV10": 0.459, "rev-vdW-DF2": 0.594, "optB86b-vdW": 0.592, "LDA": 0.764, "HSE06-D3(BJ)": 0.388}, "methods_agree_on_that_change's_sign": "yes", "methods_agree_on_the_lower_hollow": "yes", "barrier_from_the_lower_hollow_meV_per_cell": {"r²SCAN+rVV10": 21.13, "LDA": 29.16}, "barrier_from_the_lower_hollow_meV_per_A2": {"r²SCAN+rVV10": 1.686, "LDA": 2.406}, "barrier_from_the_higher_hollow_meV_per_cell": {"r²SCAN+rVV10": 8.59, "LDA": 4.8}, "largest_shear_stress_out_of_the_lower_hollow_MPa": {"r²SCAN+rVV10": 352.0, "LDA": 476.0}}, "r²SCAN+rVV10_along_the_long_diagonal": {"shift_from_the_eclipsed_stacking_A": [0.0, 1.098, 2.196, 2.745, 3.294, 3.843, 4.392, 5.49], "energy_meV_per_cell": [79.29, 50.37, 0.0, 10.64, 20.68, 18.25, 12.54, 51.75], "spacing_A": [3.748, 3.485, 3.11, 3.179, 3.251, 3.237, 3.196, 3.497], "potential's_step_mV": [78.6, 74.3, 61.3, 56.9, 25.6, -16.8, -42.3, 46.0]}, "r²SCAN+rVV10_structure_in_the_first_hollow": {"cell_A": [[3.294, -1.9018, 0.0], [3.294, 1.9018, 0.0], [0.0, 0.0, 24.0]], "fractional_positions": {"Se": "0.0000 0.0000 0.3040; 0.6667 0.6667 0.4343; 0.0000 0.0000 0.5639; 0.3333 0.3333 0.6959", "Zr": "0.3333 0.3333 0.3692", "Sn": "0.6667 0.6667 0.6300"}}, "run_times": ["r²SCAN+rVV10 relaxation in VASP, 15 runs (3 to 6 atoms): 49 to 447 s each on 8 vCPUs (AMD EPYC, Intel Xeon).", "r²SCAN+rVV10 relaxation in VASP, 6 runs (6 atoms): 292 to 487 s each on 16 vCPUs (AMD EPYC, Intel Xeon).", "r²SCAN+rVV10 single point and bands in VASP, 2 runs (6 atoms): 153 to 276 s each on 16 vCPUs (AMD EPYC).", "r²SCAN+rVV10 single points in VASP, 2 runs (6 atoms): 533 to 604 s each on 8 vCPUs (AMD EPYC, Intel Xeon).", "rev-vdW-DF2 relaxation in VASP, 18 runs (3 to 6 atoms): 31 to 848 s each on 8 vCPUs (AMD EPYC, Intel Xeon).", "rev-vdW-DF2 single point and bands in VASP, 2 runs (6 atoms): 124 to 171 s each on 8 vCPUs (AMD EPYC, Intel Xeon).", "rev-vdW-DF2 single point and bands with spin–orbit coupling in VASP, 2 runs (6 atoms): 267 to 291 s each on 16 vCPUs (AMD EPYC).", "rev-vdW-DF2 single points in VASP, 2 runs (6 atoms): 223 to 248 s each on 8 vCPUs (Intel Xeon).", "optB86b-vdW relaxation in VASP, 18 runs (3 to 6 atoms): 40 to 465 s each on 8 vCPUs (AMD EPYC, Intel Xeon).", "optB86b-vdW single point and bands in VASP, 2 runs (6 atoms): 114 to 152 s each on 8 vCPUs (AMD EPYC, Intel Xeon).", "optB86b-vdW single points in VASP, 2 runs (6 atoms): 256 to 275 s each on 8 vCPUs (AMD EPYC).", "LDA relaxation in VASP, 18 runs (3 to 6 atoms): 15 to 886 s each on 8 vCPUs (AMD EPYC, Intel Xeon).", "LDA single point and bands in VASP, 2 runs (6 atoms): 152 to 188 s each on 8 vCPUs (AMD EPYC).", "LDA single points in VASP, 2 runs (6 atoms): 190 to 227 s each on 8 vCPUs (AMD EPYC).", "HSE06-D3(BJ) single point in VASP, 4 runs (6 atoms): 771 to 2,600 s each on 32 vCPUs (AMD EPYC).", "r²SCAN+rVV10 single points with spin in VASP, 2 runs (6 atoms): 371 to 374 s each on 8 vCPUs (AMD EPYC).", "r²SCAN+rVV10 single points of the layers, together and alone, in VASP, 2 runs (6 atoms): 214 to 229 s each on 8 vCPUs (AMD EPYC, Intel Xeon)."]}